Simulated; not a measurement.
{"fragment": "Co(iPr-dad)2", "formula": "CoC16H32N4", "covered_by": "iPr-dad*, 1 in the cell, or 0.7 a nm²", "abbreviations": {"iPr-dad": "1,4-diisopropyl-1,4-diazabutadiene, C8H16N2"}, "face": "CoSi₂(111)", "about": "Part of a network of reactions for the thermal atomic layer deposition of CoSi2 on itself. The slab was cut from the crystal at rev-vdW-DF2's lattice (a = 5.349 Å), and is 10.7 Å thick, with its lowest 50% of atoms held and Si outermost. In rev-vdW-DF2 it had the lowest surface energy of 18 endings of 9 low-index faces that aren't polar, each in its smallest cell, at chemical potentials midway between those of the film's equilibria with its two neighbouring solids. In rev-vdW-DF2's tests of this slab with Cl, CO and an adatom, a finer k-mesh than the energies' moved an energy of adsorption by up to 0.02 eV (1.6%), a wider cell (where the site was the same) by 0.01 eV (1.2%), and more held layers by 0.09 eV (7.5%), where the percentages are of those energies' mean size.", "method": "Plane-wave PAW DFT in our DFT code. rev-vdW-DF2 made the structures and vibrations, from starts that learned potentials proposed, and r²SCAN+rVV10, optB88-vdW and RPBE are single points on those structures. optB88-vdW is close kin to rev-vdW-DF2, so their agreement shows little. RPBE has no dispersion, so it binds large fragments too weakly, to the slab and to each other. A star marks what is adsorbed. Energies are electronic, with no zero-point energy unless they say so. PET-MAD ran with D3 dispersion. The slab is Co48Si96, with its lowest 72 atoms held, in a cell of 1.49 nm² by 32.5 Å, with a dipole correction. Its k-mesh is 2×2 shifted for structures and 3×3 shifted for energies, which are extrapolated from a Gaussian smearing of 0.2 eV. Each energy had a search for lower electronic states. rev-vdW-DF2's also tested for a magnet, and the other methods have spin only where it found one. In a bond or a structure the slab's atoms are marked (s) and the layer's (l), and z is from the slab's highest atom under the layer alone. Atoms count as bonded within 1.22 times the sum of their covalent radii plus 0.1 Å, and hollows of different stacking aren't told apart. Wavenumbers are with the slab held still, so by the reduced mass the stretch of a bond to one of its atoms is too low, by up to about half where that atom is much the lighter. The layer is held still too, so the stretch of a heavy atom's bond to one of its light atoms can be several times too low. The layer's copies are spectators, and whatever the equation names is added to them. Every structure has that same count, which stay whole on the slab but are arranged anew, and its energy is taken against the layer alone, as its own search arranged it, which needn't be the lowest way. What is added can squeeze the spectators into the rest of a small cell, which can cost more than on a wide face at this coverage. Only a metal atom that is added, bare or in a complex, may bond to spectators, and not if one of its ligands is their like. Any other bond to one counts as another species, and so as another step. Whether such a layer would form, or last at a process's temperature, isn't tested here.", "the_layer_alone_in_rev-vdW-DF2": {"copies_by_their_bonds": {"N to 1 Co and 1 Si (×2)": 1}}, "known_errors": ["Against 9 binding energies of H, O and small molecules on Ru, Rh and Ir, derived from measurements, the mean absolute error was 0.33 eV (29% of the mean size) in rev-vdW-DF2, 0.49 (43%) in r²SCAN+rVV10, 0.33 (29%) in optB88-vdW and 0.29 (25%) in RPBE. In rev-vdW-DF2, all of them were too strong. RPBE's error is mostly that of NH₃ and two alkanes, which it binds too weakly or not at all. In rev-vdW-DF2, 7 differences between them of over 0.2 eV (0.61 on average) were 25% off, and 100% had the right sign. So rev-vdW-DF2 missed our pass mark (0.2 eV and 25%, with differences under 50% off and 85% right in sign). Trends between faces are barely tested. No measured case had a halogen, a precursor or a large ligand, or was on Mo or a compound.", "In all 26 whole reactions that were checked against tabulated enthalpies (of metal halides, carbonyls and RuO₄), all four methods put the way from the gaseous precursor to the film too far uphill, by a mean 1.6 to 1.9 eV a molecule (47% to 57% of the mean size). Their spread doesn't show this error, and how it's shared among the steps is unknown.", "That check is of clean faces. Among spectators only two values were checked, water's binding among O on Ru and CO's barrier to burning among O on Rh (with 0.44 of a layer, against the measured 0.5), and the mean absolute error was 0.18 eV (20% of the mean size) in rev-vdW-DF2, 0.33 (37%) in r²SCAN+rVV10, 0.18 (21%) in optB88-vdW and 0.27 (30%) in RPBE. These are too few for a pass.", "A lower arrangement may exist. A fragment that is no step's reactant has seldom had such a start.", "Of 161 random states and tops on covered faces, a search twice as long from another seed found one lower by over 0.1 eV for 29 (18%), by 1.12 eV at most, and only a higher one for 25. It found one for 1 of the 2 that had none.", "In 14 random cases with no spin in the narrower cells, VASP's r²SCAN+rVV10 gave the saddles' heights over their two ends within 0.008 eV of this program's on average (1.0% of their mean size), and 0.04 eV at worst."], "search": "The learned potential PET-MAD relaxed 56 starts, and then 32 changes to the lowest. The starts brought the free molecule down onto the layer or into a hole in it, or took its poses from the clean face, so a lower form may lie behind a barrier. Another learned potential relaxed the lowest again. DFT relaxed 5 of the proposed structures.", "reaction": "Co(iPr-dad)2(g) → Co(iPr-dad)2*", "its_energy_eV": {"covered": {"rev-vdW-DF2": -1.27, "r²SCAN+rVV10": -1.42, "optB88-vdW": -1.64, "RPBE": 0.57, "range": "2.21 eV, 180% of their mean size (0.37 eV without RPBE)", "signs": "differ, but only by RPBE's"}, "clean": {"rev-vdW-DF2": -1.5, "r²SCAN+rVV10": -1.44, "optB88-vdW": -1.7, "RPBE": 0.4}}, "rise_from_the_clean_face_eV": {"rev-vdW-DF2": 0.23, "r²SCAN+rVV10": 0.03, "optB88-vdW": 0.06, "RPBE": 0.16, "range": "0.20 eV, 167% of their mean size (0.20 eV without RPBE)", "signs": "too near zero to tell"}, "in_rev-vdW-DF2": {"bonded": "no bond to the slab", "bonded_on_the_clean_face": "no bond to the slab", "bonds_to_the_slab_Å": "none, and the nearest contact is 2.67 Å", "own_bonds_Å": {"C2–C6": 1.53, "C6–C8": 1.52, "Co1–N12": 1.88, "C6–N12": 1.47, "N12–C13": 1.34, "C13–C15": 1.4, "Co1–N17": 1.89, "C15–N17": 1.34, "N17–C18": 1.47, "C18–C20": 1.53, "C18–C24": 1.52, "C28–C32": 1.53, "C32–C34": 1.53, "Co1–N38": 1.9, "C32–N38": 1.47, "N38–C39": 1.33, "C39–C41": 1.41, "Co1–N43": 1.9, "C41–N43": 1.33, "N43–C44": 1.47, "C44–C46": 1.53, "C44–C50": 1.53}, "bader_charge_e": 0.13, "bader_charges_e": {"Co1": 1.04, "C2": 0.02, "C6": 0.35, "C8": 0.01, "N12": -1.07, "C13": 0.45, "C15": 0.45, "N17": -1.07, "C18": 0.36, "C20": 0.03, "C24": 0.02, "C28": 0.02, "C32": 0.35, "C34": 0.02, "N38": -1.07, "C39": 0.45, "C41": 0.46, "N43": -1.09, "C44": 0.35, "C46": 0.03, "C50": 0.01}, "work_function_eV": {"the_layer_alone": 4.18, "with_it": 3.67}, "moment_of_the_cell_μB": 1.25, "wavenumbers_cm-1": "26 36 43 47 50 54 59 67 71 76 78 79 92 99 107 120 134 147 162 188 191 204 212 220 223 231 238 246 248 257 264 272 283 310 342 349 370 395 405 415 435 447 463 464 477 500 509 530 543 560 600 685 687 727 750 817 823 837 839 869 870 898 900 903 907 917 920 923 927 930 941 990 1001 1059 1081 1099 1103 1106 1111 1112 1122 1134 1138 1151 1152 1156 1162 1215 1217 1261 1277 1284 1296 1301 1306 1310 1329 1336 1338 1341 1343 1344 1358 1358 1360 1363 1367 1418 1421 1423 1426 1427 1428 1429 1431 1435 1438 1440 1442 1444 1447 1451 1451 1454 1459 1464 1468 2862 2871 2881 2924 2931 2932 2938 2940 2941 2943 2947 2948 2994 2995 2997 3002 3002 3006 3007 3007 3009 3012 3014 3018 3020 3020 3024 3031 3032 3047 3049 3071", "to_the_nearest_spectators_Å": ["H3–H(l) 2.28"], "structure_Å": "Co1 0.00 0.00 5.22; C2 3.95 0.86 4.74; H3 4.63 1.40 4.06; H4 3.88 -0.18 4.39; H5 4.40 0.86 5.74; C6 2.57 1.52 4.72; H7 2.68 2.57 5.06; C8 2.02 1.52 3.30; H9 1.91 0.50 2.91; H10 2.71 2.05 2.62; H11 1.03 2.00 3.24; N12 1.62 0.86 5.63; C13 1.90 0.81 6.94; H14 2.84 1.17 7.35; C15 0.88 0.27 7.74; H16 0.97 0.17 8.83; N17 -0.23 -0.10 7.09; C18 -1.38 -0.54 7.89; H19 -0.99 -1.07 8.78; C20 -2.18 0.68 8.37; H21 -1.54 1.37 8.93; H22 -3.00 0.36 9.02; H23 -2.61 1.22 7.51; C24 -2.26 -1.50 7.09; H25 -3.13 -1.80 7.69; H26 -2.62 -1.02 6.17; H27 -1.70 -2.40 6.80; C28 -3.66 1.98 4.82; H29 -4.10 1.85 3.82; H30 -3.95 1.12 5.44; H31 -4.09 2.89 5.26; C32 -2.13 2.12 4.75; H33 -1.75 2.37 5.75; C34 -1.73 3.24 3.78; H35 -0.64 3.36 3.76; H36 -2.08 3.03 2.76; H37 -2.18 4.20 4.10; N38 -1.47 0.86 4.38; C39 -1.84 0.22 3.26; H40 -2.64 0.59 2.61; C41 -1.13 -0.96 2.98; H42 -1.32 -1.56 2.08; N43 -0.21 -1.32 3.87; C44 0.48 -2.60 3.67; H45 0.18 -2.99 2.67; C46 0.04 -3.60 4.74; H47 0.49 -4.59 4.54; H48 -1.05 -3.71 4.75; H49 0.36 -3.26 5.73; C50 2.00 -2.43 3.67; H51 2.33 -2.01 4.64; H52 2.49 -3.40 3.51; H53 2.32 -1.75 2.87; H(l) 6.33 -0.06 3.67"}, "run_times": ["a search for a fragment's layers with the learned potential PET-MAD (274 atoms): 5,647 s on 16 vCPUs (AMD EPYC).", "anneals by molecular dynamics, and relaxations with a learned potential, and not DFT (170 atoms): 119 s on one shared H100.", "relaxations with a learned potential, and not DFT, 2 runs (170 to 223 atoms): 2 to 4 s each on one shared H100.", "rev-vdW-DF2 relaxation of a slab in our DFT code, 10 runs (170 to 223 atoms): 358 to 4,504 s each on 16 vCPUs (AMD EPYC, Intel Xeon).", "rev-vdW-DF2 single point on a slab in our DFT code, with a search for lower electronic states, 2 runs (170 atoms): 112 to 1,217 s each on 16 vCPUs (AMD EPYC, Intel Xeon).", "a search for a fragment's poses with the learned potential PET-MAD (197 atoms): 2,518 s on 16 vCPUs (AMD EPYC).", "a search for a fragment's poses among spectators with the learned potential PET-MAD (223 atoms): 1,293 s on 16 vCPUs (AMD EPYC).", "r²SCAN+rVV10 single point on a slab in our DFT code, with a search for lower electronic states (170 atoms): 404 s on 16 vCPUs (AMD EPYC).", "optB88-vdW single point on a slab in our DFT code, with a search for lower electronic states (170 atoms): 166 s on 16 vCPUs (AMD EPYC).", "RPBE single point on a slab in our DFT code, with a search for lower electronic states (170 atoms): 100 s on 16 vCPUs (AMD EPYC).", "rev-vdW-DF2 single point on a slab in our DFT code, with a search for lower electronic states (223 atoms): 384 s on 32 vCPUs (AMD EPYC).", "rev-vdW-DF2 force constants of an adsorbate by finite differences in our DFT code, 9 runs (223 atoms): 2,179 to 4,527 s each on 16 vCPUs (AMD EPYC, Intel Xeon).", "r²SCAN+rVV10 single point on a slab in our DFT code, with a search for lower electronic states (223 atoms): 735 s on 32 vCPUs (AMD EPYC).", "optB88-vdW single point on a slab in our DFT code, with a search for lower electronic states (223 atoms): 779 s on 32 vCPUs (Intel Xeon).", "RPBE single point on a slab in our DFT code, with a search for lower electronic states (223 atoms): 1,008 s on 32 vCPUs (Intel Xeon)."]}